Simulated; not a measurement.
{"formula": "ZnSnSbAs", "space_group": "Cc", "property": "band gap under pressure", "method": {"name": "r²SCAN+rVV10, from cells of slightly less and more volume with the shape and atoms relaxed, at 0 K", "program": "dft", "known_error": "In our tests of r²SCAN on nine mostly stiff crystals without moments, the gap's dE/d ln V was on average 1.0 eV from the measured one and its dE/dP 7 meV per GPa, though a soft crystal's error per GPa can be many times that."}, "notes": ["The remaining notes are on the crystal's structure and ground state.", "The ground state's two gaps alone don't show whether spin–orbit coupling has inverted the bands.", "With spin–orbit coupling a gap in r²SCAN+rVV10 is usually too narrow, unless the bands are inverted, so it needn't be nearer the real one than the gap without."], "caution": "Some of these results are doubtful; see the notes after them.", "values": {"gap_slope_with_pressure_meV_per_GPa": 83.6, "gap_slope_with_log_volume_eV": -4.75, "least_direct_gap_slope_with_log_volume_eV": -4.75, "hydrostatic_bulk_modulus_GPa": 56.8}, "structure": {"cell": {"a": 8.575, "b": 8.574, "c": 7.418, "beta": 125.18}, "sites": [["Zn", "4a", 0, 0.1393, 0], ["Sn", "4a", 0.025, 0.3851, 0.5], ["Sb", "4a", 0.1249, 0.1114, 0.7507], ["As", "4a", 0.1498, 0.3632, 0.2494]], "relaxed_in": "r²SCAN+rVV10", "starting_structure": "a calculated one from the Open Quantum Materials Database"}, "ground_state": {"method": "r²SCAN+rVV10", "program": "dft", "energy_above_hull_meV_per_atom": 12, "band_gap_eV": 0.18, "band_gap_with_spin_orbit_eV": 0.07, "magnetic_order": "none"}, "notes_on_the_results": {"notes": ["With 1% less and more volume (steps of 0.01 in ln V), and the shape and atoms relaxed, the pressure changes by +0.58 and −0.55 GPa, which is a bulk modulus of 56.8 GPa. Each 1% of volume changes a by 0.34%, b by 0.34% and c by 0.32%, and the angles too.", "The r²SCAN+rVV10 gap changes by +48 meV when squeezed and by −47 meV when stretched, so dE/d ln V is −4.75 eV and dE/dP is 83.6 meV per GPa.", "The gap stays direct, so the least direct gap has nearly the same slope.", "Spin–orbit coupling more than halves the gap in r²SCAN+rVV10, so these values, which leave it out, may be far off.", "The remaining notes are on the crystal's structure and ground state.", "In r²SCAN+rVV10, a gap as narrow as this crystal's is often half the real one, or less."]}, "run_times": {"this_property": ["r²SCAN+rVV10 relaxation in a fixed cell, 7 runs (8 atoms, 180 k-points): from 10 s (1 step) to 24 s (4 steps) on 16 vCPUs (AMD EPYC), summing to 1.9 min.", "r²SCAN+rVV10 single point with band energies, 3 runs (8 atoms, 5×5×5 k-mesh): from 14 s (bands at 172 k-points) to 16 s (bands at 194 k-points) on 16 vCPUs (AMD EPYC), summing to 45 s.", "Together these used 43 vCPU-minutes."]}}